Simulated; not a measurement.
{"formula": "Sn3GeO5", "space_group": "P2_1", "property": "elastic stiffness", "method": {"name": "r²SCAN, from the stresses under strains of about 1% with the atoms relaxed, at 0 K", "program": "dft", "known_error": "In our tests of r²SCAN on semiconductors and insulators without moments, the bulk modulus was typically 6% from the measured one (167 crystals), and the shear modulus 4%, mostly too high (57)."}, "notes": ["The constants are the independent ones, in Voigt's notation, with x along a and y in the plane of a and b.", "The first three moduli are a polycrystal's, as Hill's means of Reuss's and Voigt's bounds, and they give the sound speeds and the Debye temperature. The hydrostatic bulk modulus is a single crystal's, in the limit of zero pressure. The minimum conductivity is Cahill's estimate of what vibrations alone would carry in the same solid fully disordered, at high temperature, and isn't the crystal's.", "An elastically stable crystal can still have unstable vibrations.", "The values leave out spin–orbit coupling.", "The remaining notes are on the crystal's structure and ground state.", "The gap in r²SCAN is typically 20 to 30% too narrow, by our tests."], "structure": {"cell": {"a": 5.392, "b": 10.031, "c": 5.498, "beta": 93.49}, "sites": [["Sn", "2a", 0.0002, 0, 0.0042], ["Sn", "2a", 0.0592, 0.7475, 0.5074], ["Sn", "2a", 0.4724, 0.2474, 0.0554], ["Ge", "2a", 0.4535, 0.0237, 0.5594], ["O", "2a", 0.1711, 0.6674, 0.8574], ["O", "2a", 0.2388, 0.5762, 0.3614], ["O", "2a", 0.2818, 0.0888, 0.799], ["O", "2a", 0.3212, 0.094, 0.2869], ["O", "2a", 0.4235, 0.8492, 0.5583]], "relaxed_in": "r²SCAN", "starting_structure": "a calculated one from the Open Quantum Materials Database"}, "values": {"bulk_modulus_GPa": 37.3, "shear_modulus_GPa": 27.2, "young_modulus_GPa": 65.6, "poisson_ratio": 0.21, "elastically_stable": true, "elastic_constants_GPa": {"C11": 74.6, "C12": 25.3, "C13": 11.9, "C22": 55.5, "C23": 17.8, "C33": 101, "C44": 25.8, "C55": 22.0, "C66": 35.6, "C15": 1.0, "C25": -2.2, "C35": -4.4, "C46": 1.7}, "density_g_per_cm3": 5.69, "hydrostatic_bulk_modulus_GPa": 36.7, "bulk_modulus_bounds_GPa": [36.7, 37.9], "shear_modulus_bounds_GPa": [26.0, 28.4], "universal_anisotropy_index": 0.5, "bulk_over_shear_modulus": 1.37, "young_moduli_along_x_y_z_GPa": [62.7, 44.8, 94.4], "linear_compressibilities_along_x_y_z_per_TPa": [8.14, 12.2, 6.89], "longitudinal_sound_speed_km_per_s": 3.6, "transverse_sound_speed_km_per_s": 2.19, "mean_sound_speed_km_per_s": 2.41, "debye_temperature_K": 282, "minimum_lattice_thermal_conductivity_W_per_m_K": 0.68}, "ground_state": {"method": "r²SCAN", "program": "dft", "energy_above_hull_meV_per_atom": 90, "magnetic_order": "none"}, "run_times": {"this_property": ["r²SCAN relaxation in a fixed cell for the elastic constants, 6 runs (18 atoms, 64 k-points): from 37 s (3 steps) to 2.7 min (6 steps) on 4 vCPUs, summing to 11 min.", "r²SCAN relaxation in a fixed cell for the elastic constants, 3 runs (18 atoms, 64 k-points): from 32 s to 52 s (both of those: 6 steps) on 16 vCPUs, summing to 2.1 min.", "Together these used 77 vCPU-minutes."]}}